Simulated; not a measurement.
{"formula": "Ce2Ni2Sn", "space_group": "Immm", "property": "optical response and colour of a metal", "method": {"name": "r²SCAN", "program": "dft", "known_error": "In our tests on 21 metals, its reflectance near 633 nm missed the measured one by 4 percentage points in the median, but by 19 to 28 in copper, TiN and AuAl₂, and in an earlier test by 38 in VN."}, "notes": ["The spectrum is that of independent particles, without local fields or spin–orbit coupling. The free electrons' damping isn't calculated, but taken as 0.1 eV. The transitions between bands are smeared by 0.1 eV, and their lifetimes, which would smooth peaks and dips, are left out.", "A reflectance is a flat surface's at normal incidence, and the colour is that of its mirror reflection in daylight. They and ε are means over polarisations. The film is free-standing and has that mean ε, and the sunlight is AM1.5G. The sphere is far smaller than the wavelength, and a value for a range is a mean over photon energy.", "These are the figures of the magnetic order that is given, and can change much with that order. The plasma energy and colour can be far off if the moments are false. Correlation, which makes the electrons of a narrow f band heavier, is left out, so the real plasma energies are probably lower. r²SCAN misplaces the f levels of Ce, so the transitions from or to them are unreliable.", "The lowest plasmon is taken as the first energy at which ε₁ rises through zero with an ε₂ under 2, or under 5 if that zero is sharp. The strongest peak of energy loss can lie far higher. Over 8 eV ε₁ often grazes zero, so the plasmon can be many eV wide, and another zero could have counted. Its energy hasn't been tested against measurement.", "The remaining notes are on the crystal's structure and ground state.", "A real form can lie above another if it is made at high pressure or temperature. DFT can also misrank two forms, as r²SCAN puts rutile above anatase, and hcp Co above bcc.", "r²SCAN leaves the 4f electron of trivalent Ce at the Fermi level, which can make an insulator a metal. A partly filled 4f shell has several states in r²SCAN, and a calculation can end in one that is up to 0.1 eV per atom above the lowest.", "r²SCAN can give a metal moments that are too large, or that the real one lacks, and can choose the wrong order."], "caution": "The crystal's structure or ground state is in some doubt; see the notes after the results.", "values": {"unscreened_plasma_energy_of_free_electrons_eV": 2.52, "least_unscreened_plasma_energy_over_polarisations_eV": 2.41, "polarisation_of_plasmon_and_onset": "none, as they are those of the mean ε", "lowest_plasmon_eV": 13.15, "interband_onset_eV": null, "reflectance_percent": {"450 nm": 53, "550 nm": 53, "633 nm": 55, "650 nm": 55}, "permittivity_at_633_nm": {"ε1": 0.86, "ε2": 21}, "interband_ε2": {"0.5 eV": 50, "0.75 eV": 38, "1 eV": 36, "1.25 eV": 32, "1.5 eV": 26, "2 eV": 21, "3 eV": 15, "5 eV": 7.1}, "colour_CIELAB": {"L*": 78, "a*": 1, "b*": 1, "C*": 1}, "sunlight_absorbed_by_an_opaque_piece_percent": 44, "daylight_through_a_10_nm_film_percent": 23, "width_of_hyperbolic_range_eV": 0.0, "absorption_of_a_small_sphere_in_water_um2_per_um3": {"400 to 700 nm": 14, "700 to 1350 nm": 4.7}, "mean_interband_ε2_from_800_to_2500_nm": 35}, "structure": {"cell": {"a": 4.349, "b": 5.735, "c": 8.469}, "sites": [["Ce", "4i", 0, 0, 0.3], ["Ni", "4g", 0, 0.2863, 0], ["Sn", "2b", 0, 0.5, 0.5]], "relaxed_in": "r²SCAN", "starting_structure": "a calculated one from the Materials Project"}, "ground_state": {"method": "r²SCAN", "program": "dft", "energy_above_hull_meV_per_atom": 53, "magnetic_order": "ferromagnetic"}, "notes_on_the_results": {"notes": ["The free electrons' plasma energy is 2.52 eV (2.7 along a, 2.5 along b and 2.4 along c). The mean ε₁ first rises through zero at 0.52 eV, but with an ε₂ of 53 that is too damped to count as a plasmon. The lowest zero that is sharp, or has little loss, is the plasmon at 13.15 eV.", "The mean ε₂ of the transitions between bands is already over 1 at 0.3 eV, the lowest energy that is looked at, so no onset is given. A clear window, in which it stays under 1 just above the plasmon, is looked for only where the plasmon lies under 5 eV.", "At 633 nm, by axis, ε is −0.52 + 20i along a, −2.9 + 23i along b and 5.9 + 22i along c. Depending on the polarisation, it reflects 54% along a, 58% along b and 51% along c, a contrast of 7 points.", "The absorption of a small sphere of it in water has no strong, clear peak between 0.5 and 5 eV, but rises to 73 μm² per μm³ by 5 eV. The sphere's plasmon needs ε₁ near −3.5 and a small ε₂.", "From 1.53 eV to 2.79 eV, ε₁ is negative for one polarisation and positive for another, and that is the widest of several such stretches. But to count as hyperbolic it has to be larger in size than ε₂ in both, and no such range is 0.05 eV wide. Within that stretch it comes nearest at 2.52 eV, where ε is −0.83 + 16i along a, −3.4 + 18i along b and 3.6 + 19i along c.", "The remaining notes are on the crystal's structure and ground state.", "Another structure of this formula, one built by analogy with a form of Pu₂Ni₂Sn, in space group P4/mbm, lies 27 meV per atom below the crystal."]}, "run_times": {"this_property": ["r²SCAN single point with independent-particle optics (5 atoms, 1,024 k-points, 65 empty bands, spin-polarised): 24 min on 4 vCPUs (AMD EPYC)."]}}